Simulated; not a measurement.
{"formula": "K2FeP2O7", "space_group": "P-42_1m", "property": "vacancy", "of": {"defect": "K vacancy", "charge": 0}, "method": {"name": "r²SCAN+U (U = 2.5 eV on Fe) supercell, relaxed in a fixed cell", "program": "dft", "known_error": ""}, "notes": ["It is in an antiferromagnetic supercell of 96 atoms that repeats every 11.5 Å.", "In the compound the chemical potential of K is at most its element's, and wherever it is lower, the vacancy costs less by as much.", "Only the neutral defect was calculated, though in a crystal with a gap a charged one may cost less.", "The remaining notes are on the crystal's structure and ground state.", "In our tests on oxides, the gap in r²SCAN with a U missed measured ones by 0.5 eV on average, and was about as often too wide as too narrow.", "r²SCAN+U can choose the wrong magnetic order, or give one to a crystal that really has none."], "caution": "The crystal's structure or ground state is in some doubt; see the notes after the results.", "structure": {"cell": {"a": 8.118, "c": 5.511}, "sites": [["K", "4e", 0.1656, 0.6656, 0.4897], ["Fe", "2a", 0, 0, 0], ["P", "4e", 0.3665, 0.8665, 0.0389], ["O", "2c", 0, 0.5, 0.863], ["O", "4e", 0.3643, 0.8643, 0.7675], ["O", "8f", 0.0763, 0.2068, 0.8385]], "relaxed_in": "r²SCAN+U (U = 2.5 eV on Fe)", "starting_structure": "a measured one from the Crystallography Open Database"}, "values": {"formation_energy_with_its_atom_put_in_its_element_eV": 4.21, "element_as": "bcc K (space group Im-3m)", "change_of_net_moment_muB": null}, "ground_state": {"method": "r²SCAN+U", "program": "dft", "energy_above_hull_meV_per_atom": 0, "magnetic_order": "antiferromagnetic"}, "notes_on_the_results": {"notes": ["Relaxing moves the nearest atoms: 8 O by between 0.07 Å inwards and 0.23 Å outwards.", "It has no net moment in this cell, where both spins share an odd number of electrons equally, though a lone vacancy would have at least one unpaired. The crystal's gap in r²SCAN+U is 3.40 eV, and the vacancy leaves 6.0 empty states in it, about 3.0 eV above the valence band, and 1.0 holes in the valence band or near it. Further empty levels lie down to about 0.2 eV under the conduction band. Electrons or holes crowd the band of so small a cell, and an estimate of that, 0.06 eV, has been taken off the energy.", "If K's charge in the crystal is +1, as was assumed, its vacancy leaves one hole. A U can hold it on single atoms, so relaxations were started with it on chosen atoms, and with none chosen. In the lowest, no single atom with a U takes up much of it. Every start ended in that state. No start put a hole on an anion. Other placements may be lower.", "A learned potential (PET-OMat) gave DFT its first guess, and found no other low minimum by pushing the atoms around this vacancy.", "The remaining notes are on the crystal's structure and ground state.", "Learned potentials relaxed some other structures of this formula and put them higher, and DFT didn't calculate them, so one may still be lower."]}, "run_times": {"this_property": ["The learned potential PET-OMat, relaxations of a supercell with a vacancy (95 atoms, 1 defect position): 5.8 min on 16 vCPUs (AMD EPYC).", "r²SCAN+U relaxation in a fixed cell, 4 runs (9 k-points, spin-polarised): from 2.1 min (96 atoms, 5 steps) to 4.5 min (95 atoms, 8 steps) on 16 vCPUs (AMD EPYC), summing to 13 min.", "r²SCAN+U single point (24 atoms, 36 k-points, spin-polarised): 28 s on 4 vCPUs (Intel Xeon).", "r²SCAN+U single point (95 atoms, 16 k-points, spin-polarised): 3.5 min on 16 vCPUs (Intel Xeon).", "r²SCAN+U single point (24 atoms, 64 k-points, spin-polarised): 17 s on 16 vCPUs (AMD EPYC).", "Together these used 6.1 vCPU-hours.", "Its runs, timed or not, include those on the perfect crystal, but not any shared ones behind its element's energy."]}}